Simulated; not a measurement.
{"series": "A molecule breaks one of a surface atom's bonds (the etchant: HF; the proton's relay: HF; the surface: amorphous Si₂N₂O with 1.7 NH₂, 3.4 OH and 3.4 NH per nm²; the site: 1; the atom's end groups: (OH); the atom's bonds to the solid: 3; the kind of bond: one to the solid)", "what_changes": "the bond", "about": "These values are gathered from the members' own records, and the series may have further members that aren't given here. A pair of members is compared in the methods that have both. The methods disagree on it if two put it in opposite orders, each by more than any stated margin, and it's otherwise too close to tell if one is within that margin. Signs are counted likewise. A percentage is null where the mean size is within the margin. Agreement between methods doesn't show that they're right.", "quantities": [{"quantity": "the barrier from the lowest earlier minimum on the surface to the saddle, in eV"}, {"quantity": "the largest rise on the whole way from the reactants to the products, any desorption included, in eV"}, {"quantity": "the saddle's energy from the gas, in eV"}, {"quantity": "the adsorption energy, in eV", "methods_and_checks": ["Plane-wave PAW DFT on slabs in VASP 6.6.1, with no zero-point terms. A learned potential proposed the structures, r²SCAN+rVV10 converged them, and any other method is a single point on those. Where 17 saddles from the same search were set against experiments, mostly for small molecules on silicon and metals, r²SCAN+rVV10's energy from the gas was off by 0.38 eV on average (70% of their mean size), and too low in 16. Against seven measured activation energies of eliminations from silanes, halodisilanes and germanes in the gas, r²SCAN+rVV10 with zero-point terms was off by 0.18 eV on average (8%), and missed our mark on the changes between like reactions (0.28 eV off, or about 100% of their mean size). On those molecules ωB97M-V (7%) and CCSD(T) (5%) met our marks. The highest step of one atom's removal didn't predict the measured activation energies of eight whole etches of Si and SiO₂, and missed our mark. Three of those, all by halogens or their atoms, had a stage for which no path to a stable product was found, and the other five were off by 0.8 eV on average (about 80%). These checks, and any counts of repeated searches, are from calculations in our DFT code, another code. The quickest 26 of 28 steps that were searched afresh in both codes had the same sort of outcome, though in one a search found only a part of the path. Their r²SCAN+rVV10 barriers and other energies differed by a mean 0.018 eV (under 2%), and by at most 0.05 eV but for two reaction energies (0.13 and 0.28 eV), whose searches probably found different products. The other 2 weren't compared. RPBE has no dispersion term, so can put a state that dispersion binds, as it does a large adsorbed molecule, far too high. The methods' agreement is therefore also counted without it."], "agreement": {"margin": 0.03, "all methods but RPBE": {"on_each_pair's_order": {"agree": 0, "disagree": 0, "too_close_to_tell": 1}}, "all methods": {"on_each_pair's_order": {"agree": 0, "disagree": 1}}, "HSE06-D3(BJ) against r²SCAN+rVV10": {"on_each_pair's_order": {"agree": 0, "disagree": 0, "too_close_to_tell": 1}, "mean_difference": 0.155, "mean_absolute_difference_as_percent_of_the_mean_size": 8.8}, "rev-vdW-DF2 against r²SCAN+rVV10": {"on_each_pair's_order": {"agree": 0, "disagree": 0, "too_close_to_tell": 1}, "mean_difference": 0.07, "mean_absolute_difference_as_percent_of_the_mean_size": 4.0}, "RPBE against r²SCAN+rVV10": {"on_each_pair's_order": {"agree": 0, "disagree": 1}, "mean_difference": 0.705, "mean_absolute_difference_as_percent_of_the_mean_size": 40.1}}}, {"quantity": "the reaction energy, in eV", "methods_and_checks": ["Plane-wave PAW DFT on slabs in VASP 6.6.1, with no zero-point terms. A learned potential proposed the structures, r²SCAN+rVV10 converged them, and any other method is a single point on those. Where 17 saddles from the same search were set against experiments, mostly for small molecules on silicon and metals, r²SCAN+rVV10's energy from the gas was off by 0.38 eV on average (70% of their mean size), and too low in 16. Against seven measured activation energies of eliminations from silanes, halodisilanes and germanes in the gas, r²SCAN+rVV10 with zero-point terms was off by 0.18 eV on average (8%), and missed our mark on the changes between like reactions (0.28 eV off, or about 100% of their mean size). On those molecules ωB97M-V (7%) and CCSD(T) (5%) met our marks. The highest step of one atom's removal didn't predict the measured activation energies of eight whole etches of Si and SiO₂, and missed our mark. Three of those, all by halogens or their atoms, had a stage for which no path to a stable product was found, and the other five were off by 0.8 eV on average (about 80%). These checks, and any counts of repeated searches, are from calculations in our DFT code, another code. The quickest 26 of 28 steps that were searched afresh in both codes had the same sort of outcome, though in one a search found only a part of the path. Their r²SCAN+rVV10 barriers and other energies differed by a mean 0.018 eV (under 2%), and by at most 0.05 eV but for two reaction energies (0.13 and 0.28 eV), whose searches probably found different products. The other 2 weren't compared. RPBE has no dispersion term, so can put a state that dispersion binds, as it does a large adsorbed molecule, far too high. The methods' agreement is therefore also counted without it."], "agreement": {"margin": 0.03, "all methods but RPBE": {"on_each_pair's_order": {"agree": 1, "disagree": 0}}, "all methods": {"on_each_pair's_order": {"agree": 0, "disagree": 0, "too_close_to_tell": 1}}, "HSE06-D3(BJ) against r²SCAN+rVV10": {"on_each_pair's_order": {"agree": 1, "disagree": 0}, "mean_difference": 0.17, "mean_absolute_difference_as_percent_of_the_mean_size": 15.5}, "rev-vdW-DF2 against r²SCAN+rVV10": {"on_each_pair's_order": {"agree": 1, "disagree": 0}, "mean_difference": 0.165, "mean_absolute_difference_as_percent_of_the_mean_size": 15.0}, "RPBE against r²SCAN+rVV10": {"on_each_pair's_order": {"agree": 0, "disagree": 0, "too_close_to_tell": 1}, "mean_difference": 0.535, "mean_absolute_difference_as_percent_of_the_mean_size": 48.6}}}]}